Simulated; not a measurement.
{"formula": "C16H12N2", "space_group": "P2_1/c", "property": "refractive index and optical absorption", "method": {"name": "r²SCAN+rVV10 by independent particles, moved to HSE06's gap, without excitons, local fields, phonons or spin–orbit coupling", "program": "dft", "known_error": "In our tests on three crystals of molecules or rare-gas atoms the refractive index was 6 to 9% too high, partly because their relaxed cells are denser than the measured ones."}, "notes": ["Local fields, which are strong in a molecule or a molecular ion, would lower the index most along its bonds, and can halve the birefringence.", "The onsets rest on HSE06's gap, which is too narrow in such crystals, and leave out excitons, which lower a real edge and so take back much of that error, or reverse it. In our two tests, that gap lay 0.3 and 0.4 eV above the measured edge of absorption.", "The remaining notes are on the crystal's structure and ground state.", "In a crystal of molecules, the gap in r²SCAN+rVV10 was typically 35 to 45% narrower than by G₀W₀ in our tests."], "structure": {"cell": {"a": 3.825, "b": 15.238, "c": 9.082, "beta": 100.8}, "sites": [["C", "4e", 0.0067, 0.0372, 0.2041], ["C", "4e", 0.0497, 0.6176, 0.7679], ["C", "4e", 0.0861, 0.0498, 0.8286], ["C", "4e", 0.243, 0.059, 0.3357], ["C", "4e", 0.2861, 0.5984, 0.9012], ["C", "4e", 0.351, 0.7418, 0.4765], ["C", "4e", 0.3809, 0.51, 0.9337], ["C", "4e", 0.4427, 0.664, 0.0086], ["H", "4e", 0.0283, 0.1849, 0.76], ["H", "4e", 0.0631, 0.7321, 0.4569], ["H", "4e", 0.1039, 0.5894, 0.3714], ["H", "4e", 0.2713, 0.0647, 0.9313], ["H", "4e", 0.4407, 0.7199, 0.3747], ["H", "4e", 0.4728, 0.7015, 0.571], ["N", "4e", 0.3354, 0.1453, 0.3672]], "relaxed_in": "r²SCAN+rVV10", "starting_structure": "a measured one from the Crystallography Open Database"}, "values": {"refractive_index_at_long_wavelengths": 2.02, "electronic_permittivity": 4.2, "refractive_index_at_589_nm": 2.19, "refractive_index_at_589_nm_by_polarisation": {"at 32° from a": 1.61, "along b": 2.27, "at 42° from c": 2.7}, "birefringence_at_long_wavelengths": 0.801, "birefringence_at_589_nm": 1.095, "abbe_number": 5.9, "onset_of_direct_absorption_at_1_per_μm_eV": 2.95, "onset_above_band_gap_eV": 0.0, "onset_of_direct_absorption_at_10_per_μm_eV": 2.96, "direct_absorption_at_589_nm_per_μm": 0, "efficiency_of_an_ideal_solar_cell_0.5_μm_thick_by_direct_absorption_percent": 5.2}, "ground_state": {"method": "r²SCAN+rVV10", "program": "dft", "energy_above_hull_meV_per_atom": 139, "magnetic_order": "none"}, "notes_on_the_results": {"notes": ["Every transition is moved up by 0.54 eV, which makes the least direct gap 2.95 eV, as in HSE06. That is also its band gap.", "The transition across r²SCAN+rVV10's least direct gap, at Γ, is allowed: its Kane energy 2|p|²/m is 2.04 eV, as a mean over polarisations. That is summed over the 2 transitions within about 0.03 eV of the lowest.", "Some polarisation reaches 1 per μm at 2.95 eV, and at 3.62 eV all of them do, a spread of 0.67 eV. The first polarisation lies at 49° from a and the last at 23° from a, 72° apart.", "Up to 10 eV, the mean ε₂, smoothed by 0.1 eV, has 7 peaks, of which the lowest in energy and the most prominent are 5.2 at 3.1 eV, 5.7 at 4.1 eV, 5.5 at 5.0 eV and 3.4 at 6.4 eV.", "The mean indices, the absorption, its onsets and the efficiency are from n and k averaged over the three principal polarisations, whose permittivities are the eigenvalues of the complex tensor. The electronic permittivity is the mean of those eigenvalues in the static limit, and so needn't be the mean index squared.", "Sunlight (AM1.5G) offers 2.1 mA/cm² above the band gap of 2.95 eV, of which a film 500 nm thick on a mirror, with no reflection at its front, absorbs 2.1. With only the radiative loss of a perfect absorber with that gap, a film's efficiency would be 5.2%.", "The remaining notes are on the crystal's structure and ground state.", "Its volume ends 7% smaller than in the measured structure from which it began. The calculation leaves out thermal and zero-point expansion."]}, "run_times": {"this_property": ["HSE06 single point with band energies (60 atoms, 20 k-points, bands at 6 k-points): 22 s on 32 vCPUs (Intel Xeon).", "r²SCAN+rVV10 single point with independent-particle optics (60 atoms, 36 k-points, 18-point k-mesh for the optics, 220 bands, k·p interpolation between the k-points): 62 s on 16 vCPUs (Intel Xeon).", "r²SCAN+rVV10 single point with independent-particle optics (60 atoms, 36 k-points, 1 k-point for the optics, 76 empty bands): 20 s on 16 vCPUs (Intel Xeon).", "Together these used 34 vCPU-minutes."]}}